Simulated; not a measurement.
{"material": "amorphous Al₀.₉In₀.₁O₁.₅ on GaN", "family": "amorphous insulators on GaN and silicon carbide", "design": {"channel": "GaN", "host": "Al", "guest": "In", "share": 0.1, "nitrogen": 0}, "what": "one cell of amorphous Al₀.₉In₀.₁O₁.₅", "formula": "Al45In5O75", "method": "Quenched from the melt with the learned potential PET-MAD, which also gave the vibrations, and relaxed with its cell in r²SCAN (our DFT code). The gap with vibrations is from one snapshot, so its difference from the gap at rest is noisy. A gap is at Γ. It passes over one filled level for every 20 anions, and up to as many empty ones that are spread over fewer than ten atoms. Our DFT code is version 0.2.0, and VASP is version 6.6.1, in our patched build r10. PET-MAD gives forces in two ways, as the gradient of its energy and by a quicker direct prediction, which needn't agree with it. This cell was quenched with the gradient, and the glasses in the method's own check against measurements with the direct forces. The optical permittivity is from r²SCAN in VASP.", "check_against_measurements": {"summary": "Barriers for holes were compared with 18 photoemission values from three groups, mostly of simple oxides on GaN. A change of insulator within one group's values was 0.63 eV off, against 1.03 eV for predicting no change, but among the metal oxides alone it was hardly better than predicting no change. Barriers for electrons failed the same check (1.6 eV off, no better than no change), and oxynitrides, the interface's own dipole and the other properties are unchecked.", "properties": {"barrier for holes": {"bar": "missed, with an error in a change of 0.63 eV, where 0.5 was allowed and predicting no change gives 1.03", "least_change_taken_as_resolved": "0.65 eV"}}, "failed": {"barrier for electrons": "an error in a change of 1.63 eV, against a bar of 0.50 and 1.60 for predicting no change"}}, "known_limit": "Against 12 measured cases on GaN and SiC, ten of this method's conduction edges were within about 0.8 eV, as often high as low. MgO's was about 3 eV too low, and that of an oxide of Al and Ti 1.5 eV too high. So a change in the barrier for electrons between insulators was no better than predicting none.", "caveats": ["By our own rule, a cell is partly crystallised if its cations' strongest Bragg peak is over half a perfect crystal's. Glassy ones have 0.15 to 0.4 of it, and some lie between.", "The hybrid's gaps of these glasses can miss those of real films by about 2 eV either way. Silica's is 9.9 eV against a measured 8.9 (Afanas'ev and Stesmans, 2000), and MgO's barriers on GaN are 2.3 eV for holes and 0.1 for electrons, against a measured 1.2 and 2.8 (Supardan and colleagues, 2019)."], "quench_ps": 14.4, "partly_crystallised": false, "density_g_cm3": 3.273, "optical_permittivity_zz": 2.753, "gap_ev": {"r2scan": 3.49, "hse06": 4.583, "dielectric_dependent_pbe0": 6.471, "dielectric_dependent_pbe0_with_vibrations": 6.457}, "cations": {"Al": {"anions_around": 4.4, "median_bond_angstrom": 1.798}, "In": {"anions_around": 5.4, "median_bond_angstrom": 2.163}}, "largest_force_left_ev_angstrom": 0.016, "structure_from_learned_potential": {"lattice_angstrom": [[11.512, 0.0, 0.0], [0.0, 11.512, 0.0], [0.0, 0.0, 11.512]], "sites_fractional": [["Al", 0.3878, 0.827, 0.8855], ["O", 0.784, 0.8903, 0.0225], ["O", 0.543, 0.0201, 0.9733], ["O", 0.1748, 0.8224, 0.5523], ["Al", 0.6453, 0.6876, 0.4413], ["O", 0.8025, 0.8473, 0.7623], ["O", 0.2512, 0.4841, 0.8023], ["Al", 0.2141, 0.317, 0.2634], ["O", 0.745, 0.3388, 0.3697], ["In", 0.9852, 0.5258, 0.525], ["Al", 0.5974, 0.1678, 0.9605], ["O", 0.083, 0.0351, 0.4018], ["O", 0.3427, 0.1321, 0.0631], ["Al", 0.4331, 0.0058, 0.0782], ["O", 0.3199, 0.4994, 0.0213], ["Al", 0.8784, 0.1881, 0.8418], ["O", 0.7942, 0.2762, 0.7527], ["O", 0.935, 0.2523, 0.9706], ["O", 0.355, 0.3282, 0.2229], ["O", 0.8929, 0.6689, 0.9694], ["O", 0.5902, 0.4433, 0.1928], ["Al", 0.3413, 0.2821, 0.5073], ["O", 0.7027, 0.9728, 0.2428], ["In", 0.6722, 0.9176, 0.8839], ["O", 0.5281, 0.4979, 0.9305], ["Al", 0.5588, 0.0007, 0.2725], ["O", 0.727, 0.7332, 0.179], ["O", 0.2111, 0.2721, 0.4113], ["Al", 0.8181, 0.249, 0.0807], ["O", 0.2331, 0.2733, 0.6375], ["Al", 0.2218, 0.8411, 0.098], ["Al", 0.7761, 0.8397, 0.2753], ["O", 0.5507, 0.5618, 0.4851], ["Al", 0.8076, 0.0102, 0.1268], ["Al", 0.0706, 0.1866, 0.3827], ["O", 0.7258, 0.1293, 0.0438], ["Al", 0.0844, 0.9494, 0.5326], ["Al", 0.5432, 0.8968, 0.6587], ["O", 0.5208, 0.2829, 0.0324], ["O", 0.4998, 0.6489, 0.1675], ["Al", 0.4391, 0.5661, 0.5914], ["Al", 0.8207, 0.4477, 0.2949], ["Al", 0.0402, 0.1825, 0.0807], ["O", 0.5845, 0.1983, 0.8158], ["O", 0.9823, 0.1154, 0.7612], ["Al", 0.0745, 0.5592, 0.281], ["O", 0.2545, 0.1196, 0.8213], ["Al", 0.4321, 0.2329, 0.1432], ["O", 0.8436, 0.4163, 0.5759], ["Al", 0.6039, 0.4153, 0.0386], ["O", 0.6891, 0.2048, 0.5576], ["O", 0.9026, 0.911, 0.2227], ["O", 0.2654, 0.8197, 0.7889], ["O", 0.0165, 0.8266, 0.4106], ["In", 0.865, 0.4714, 0.9935], ["O", 0.7307, 0.3451, 0.986], ["Al", 0.6037, 0.5975, 0.8375], ["O", 0.5086, 0.8627, 0.801], ["Al", 0.8142, 0.4223, 0.7243], ["O", 0.3004, 0.7239, 0.1608], ["O", 0.9484, 0.2335, 0.4533], ["O", 0.1327, 0.7716, 0.9908], ["Al", 0.6452, 0.597, 0.191], ["O", 0.782, 0.0619, 0.8012], ["Al", 0.9017, 0.9667, 0.7387], ["O", 0.9081, 0.131, 0.1476], ["Al", 0.0384, 0.9227, 0.2929], ["Al", 0.2357, 0.4198, 0.6618], ["O", 0.4608, 0.9068, 0.1947], ["O", 0.9538, 0.4945, 0.3524], ["O", 0.3465, 0.7883, 0.3815], ["O", 0.9387, 0.9292, 0.5914], ["O", 0.3259, 0.6709, 0.5789], ["O", 0.7759, 0.7832, 0.4195], ["O", 0.0973, 0.4793, 0.654], ["O", 0.9317, 0.4709, 0.8155], ["O", 0.3927, 0.6823, 0.9325], ["O", 0.1526, 0.9202, 0.1987], ["O", 0.7134, 0.5665, 0.3312], ["O", 0.5566, 0.774, 0.3463], ["O", 0.1448, 0.6022, 0.4099], ["In", 0.8642, 0.681, 0.7722], ["Al", 0.7584, 0.7291, 0.0285], ["O", 0.712, 0.5609, 0.0535], ["Al", 0.0337, 0.6637, 0.0334], ["Al", 0.0841, 0.5208, 0.8082], ["Al", 0.1854, 0.4378, 0.0537], ["O", 0.5829, 0.7844, 0.5599], ["O", 0.5256, 0.0037, 0.421], ["O", 0.156, 0.4507, 0.2059], ["Al", 0.682, 0.1573, 0.7114], ["Al", 0.4309, 0.7658, 0.249], ["O", 0.6006, 0.0346, 0.6424], ["O", 0.3944, 0.1463, 0.5782], ["O", 0.3557, 0.4365, 0.5662], ["O", 0.4856, 0.2706, 0.4401], ["O", 0.4035, 0.9018, 0.5913], ["O", 0.0364, 0.9131, 0.8121], ["O", 0.0796, 0.522, 0.9759], ["O", 0.1057, 0.0824, 0.9759], ["O", 0.5098, 0.1168, 0.1953], ["Al", 0.2955, 0.8112, 0.6413], ["Al", 0.4739, 0.8548, 0.4566], ["O", 0.8643, 0.3838, 0.1602], ["O", 0.4766, 0.5791, 0.741], ["Al", 0.122, 0.7948, 0.8405], ["O", 0.9044, 0.6738, 0.5905], ["Al", 0.8126, 0.2822, 0.4958], ["O", 0.0555, 0.6706, 0.7913], ["Al", 0.3841, 0.5342, 0.8716], ["Al", 0.9016, 0.8021, 0.5064], ["Al", 0.2359, 0.1639, 0.9658], ["Al", 0.3814, 0.6271, 0.0761], ["O", 0.1637, 0.0285, 0.6462], ["O", 0.3323, 0.9056, 0.0046], ["O", 0.1681, 0.2914, 0.0188], ["O", 0.1019, 0.2155, 0.2276], ["O", 0.0258, 0.6543, 0.1791], ["Al", 0.2745, 0.1313, 0.6692], ["O", 0.7286, 0.5457, 0.7641], ["Al", 0.232, 0.7151, 0.455], ["O", 0.6596, 0.7237, 0.9074], ["Al", 0.5418, 0.1297, 0.5207], ["Al", 0.1091, 0.0507, 0.8111], ["In", 0.5758, 0.4088, 0.3718]]}, "structure_after_r2scan": {"lattice_angstrom": [[11.402, -0.149, 0.092], [-0.149, 11.411, -0.313], [0.092, -0.313, 11.664]], "sites_fractional": [["Al", 0.3897, 0.8243, 0.8847], ["O", 0.7856, 0.8917, 0.0243], ["O", 0.5408, 0.0194, 0.9732], ["O", 0.1736, 0.8189, 0.5536], ["Al", 0.643, 0.6882, 0.435], ["O", 0.8014, 0.8449, 0.763], ["O", 0.2467, 0.4808, 0.8002], ["Al", 0.2173, 0.3223, 0.2663], ["O", 0.7366, 0.3435, 0.3684], ["In", 0.9885, 0.5247, 0.5232], ["Al", 0.6007, 0.1684, 0.9596], ["O", 0.0867, 0.0382, 0.409], ["O", 0.3402, 0.1309, 0.0723], ["Al", 0.4343, 0.0071, 0.0827], ["O", 0.3186, 0.4966, 0.0166], ["Al", 0.8812, 0.1905, 0.8412], ["O", 0.7997, 0.271, 0.7495], ["O", 0.9373, 0.2524, 0.9724], ["O", 0.3641, 0.3367, 0.2351], ["O", 0.8931, 0.668, 0.9728], ["O", 0.5904, 0.4419, 0.1878], ["Al", 0.3412, 0.2778, 0.5073], ["O", 0.7017, 0.9778, 0.2459], ["In", 0.6741, 0.916, 0.8882], ["O", 0.5265, 0.4906, 0.9221], ["Al", 0.5566, 0.0079, 0.2742], ["O", 0.7289, 0.7354, 0.1773], ["O", 0.2116, 0.2761, 0.4109], ["Al", 0.8175, 0.2498, 0.0805], ["O", 0.2276, 0.2681, 0.635], ["Al", 0.2238, 0.8418, 0.1002], ["Al", 0.7736, 0.8457, 0.2789], ["O", 0.5465, 0.5611, 0.4783], ["Al", 0.8075, 0.0128, 0.131], ["Al", 0.0718, 0.1876, 0.3812], ["O", 0.7218, 0.1279, 0.0497], ["Al", 0.0872, 0.9473, 0.5322], ["Al", 0.544, 0.8972, 0.6592], ["O", 0.5157, 0.2811, 0.0307], ["O", 0.4992, 0.6482, 0.1626], ["Al", 0.4394, 0.5673, 0.5903], ["Al", 0.8135, 0.4519, 0.2943], ["Al", 0.043, 0.1831, 0.0815], ["O", 0.5857, 0.194, 0.8175], ["O", 0.9877, 0.1136, 0.7652], ["Al", 0.0718, 0.5608, 0.2814], ["O", 0.2599, 0.1252, 0.8238], ["Al", 0.4345, 0.2366, 0.1477], ["O", 0.8444, 0.4161, 0.5758], ["Al", 0.6022, 0.4156, 0.0316], ["O", 0.6868, 0.2088, 0.5581], ["O", 0.9033, 0.9178, 0.2288], ["O", 0.2647, 0.8204, 0.7921], ["O", 0.0186, 0.828, 0.4099], ["In", 0.8639, 0.469, 0.9912], ["O", 0.7289, 0.3367, 0.9819], ["Al", 0.6041, 0.5927, 0.8353], ["O", 0.5111, 0.8591, 0.7978], ["Al", 0.8181, 0.4173, 0.7225], ["O", 0.2996, 0.7252, 0.1579], ["O", 0.9427, 0.2367, 0.4411], ["O", 0.13, 0.7736, 0.9935], ["Al", 0.6445, 0.5977, 0.1883], ["O", 0.7822, 0.0612, 0.8027], ["Al", 0.9032, 0.9654, 0.7404], ["O", 0.9078, 0.1367, 0.1461], ["Al", 0.0403, 0.9232, 0.2967], ["Al", 0.2309, 0.417, 0.6577], ["O", 0.4606, 0.9082, 0.1946], ["O", 0.9479, 0.4997, 0.3522], ["O", 0.3475, 0.7853, 0.3817], ["O", 0.9399, 0.9293, 0.5935], ["O", 0.3276, 0.6729, 0.5804], ["O", 0.7757, 0.7877, 0.4182], ["O", 0.0945, 0.4785, 0.6518], ["O", 0.9341, 0.4607, 0.8177], ["O", 0.3921, 0.68, 0.9295], ["O", 0.1553, 0.9243, 0.2021], ["O", 0.7113, 0.5728, 0.3256], ["O", 0.5585, 0.7756, 0.3428], ["O", 0.146, 0.5964, 0.4106], ["In", 0.8667, 0.6818, 0.769], ["Al", 0.7575, 0.7304, 0.0283], ["O", 0.7068, 0.5577, 0.0479], ["Al", 0.0314, 0.6646, 0.0391], ["Al", 0.0831, 0.5179, 0.8089], ["Al", 0.1815, 0.4396, 0.0546], ["O", 0.5807, 0.785, 0.555], ["O", 0.5227, 0.0056, 0.4204], ["O", 0.1573, 0.4513, 0.2066], ["Al", 0.6842, 0.1556, 0.7106], ["Al", 0.4311, 0.767, 0.2476], ["O", 0.6051, 0.0337, 0.6371], ["O", 0.3985, 0.1509, 0.5834], ["O", 0.3534, 0.4347, 0.5652], ["O", 0.4849, 0.2648, 0.4385], ["O", 0.404, 0.905, 0.5942], ["O", 0.0351, 0.9103, 0.8126], ["O", 0.0783, 0.5213, 0.978], ["O", 0.1087, 0.0789, 0.9757], ["O", 0.51, 0.1219, 0.1988], ["Al", 0.2919, 0.8167, 0.6444], ["Al", 0.475, 0.8562, 0.4572], ["O", 0.8592, 0.3901, 0.1578], ["O", 0.4786, 0.5744, 0.7382], ["Al", 0.1199, 0.7957, 0.8464], ["O", 0.9047, 0.6755, 0.5869], ["Al", 0.8066, 0.2856, 0.4874], ["O", 0.0535, 0.6674, 0.7933], ["Al", 0.3831, 0.5282, 0.867], ["Al", 0.9013, 0.8006, 0.5043], ["Al", 0.2418, 0.1621, 0.9701], ["Al", 0.3817, 0.6282, 0.0704], ["O", 0.1691, 0.0228, 0.6513], ["O", 0.334, 0.9035, 0.0066], ["O", 0.17, 0.2895, 0.0243], ["O", 0.1061, 0.2141, 0.2284], ["O", 0.029, 0.6551, 0.1827], ["Al", 0.2778, 0.1332, 0.6732], ["O", 0.7333, 0.5424, 0.765], ["Al", 0.2366, 0.7104, 0.4584], ["O", 0.6574, 0.7224, 0.9105], ["Al", 0.5436, 0.1323, 0.5224], ["Al", 0.1131, 0.0493, 0.8124], ["In", 0.5618, 0.4046, 0.3608]]}, "run_times": ["r²SCAN and HSE06 on the channel's crystal in our DFT code (4 atoms): 11 s on 16 vCPUs (Intel Xeon).", "melt and quench of the insulator on the channel with PET-MAD, 10 runs (302 atoms): 1,565 to 1,977 s each on 16 vCPUs (AMD EPYC).", "r²SCAN relaxation of the stack in our DFT code, 10 runs (392 atoms): 258 to 489 s each on 16 vCPUs (AMD EPYC, Intel Xeon).", "melt, quench and vibrations of the glass with PET-MAD, on its energy's gradient, 6 runs (125 atoms): 4,369 to 4,657 s each on 4 vCPUs (AMD EPYC).", "r²SCAN relaxation of the glass in our DFT code, 6 runs (125 atoms): 90 to 124 s each on 16 vCPUs (AMD EPYC, Intel Xeon).", "levels of the glass in our DFT code, once with HSE06 and twice with dielectric-dependent PBE0, 6 runs (125 atoms): 134 to 302 s each on 16 vCPUs (AMD EPYC)."]}